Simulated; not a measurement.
{"formula": "Ti2NbB6", "space_group": "P6/mmm", "property": "optical response and colour of a metal", "method": {"name": "r²SCAN", "program": "dft", "known_error": "In our tests on 21 metals, its reflectance near 633 nm missed the measured one by 4 percentage points in the median, but by 19 to 28 in copper, TiN and AuAl₂, and in an earlier test by 38 in VN."}, "notes": ["The spectrum is that of independent particles, without local fields or spin–orbit coupling. The free electrons' damping isn't calculated, but taken as 0.1 eV. The transitions between bands are smeared by 0.1 eV, and their lifetimes, which would smooth peaks and dips, are left out.", "A reflectance is a flat surface's at normal incidence, and the colour is that of its mirror reflection in daylight. They and ε are means over polarisations. The film is free-standing and has that mean ε, and the sunlight is AM1.5G. The sphere is far smaller than the wavelength, and a value for a range is a mean over photon energy.", "The lowest plasmon is taken as the first energy at which ε₁ rises through zero with an ε₂ under 2, or under 5 if that zero is sharp. The strongest peak of energy loss can lie far higher. Over 8 eV ε₁ often grazes zero, so the plasmon can be many eV wide, and another zero could have counted. Its energy hasn't been tested against measurement."], "values": {"unscreened_plasma_energy_of_free_electrons_eV": 6.23, "polarisation_of_plasmon_and_onset": "none, as they are those of the mean ε", "lowest_plasmon_eV": 23.35, "interband_onset_eV": null, "reflectance_percent": {"450 nm": 50, "550 nm": 53, "633 nm": 54, "650 nm": 54}, "permittivity_at_633_nm": {"ε1": 0.44, "ε2": 21}, "interband_ε2": {"0.5 eV": 17, "0.75 eV": 21, "1 eV": 22, "1.25 eV": 20, "1.5 eV": 20, "2 eV": 20, "3 eV": 14, "5 eV": 9.9}, "colour_CIELAB": {"L*": 78, "a*": -1, "b*": 3, "C*": 3}, "sunlight_absorbed_by_an_opaque_piece_percent": 41, "daylight_through_a_10_nm_film_percent": 23, "width_of_hyperbolic_range_eV": 0.0, "absorption_of_a_small_sphere_in_water_um2_per_um3": {"400 to 700 nm": 15, "700 to 1350 nm": 6.1}, "mean_interband_ε2_from_800_to_2500_nm": 20}, "structure": {"cell": {"a": 5.289, "c": 3.254}, "sites": [["Ti", "2c", "1/3", "2/3", 0], ["Nb", "1a", 0, 0, 0], ["B", "6k", 0.3362, 0, 0.5]], "relaxed_in": "r²SCAN", "starting_structure": "a calculated one from the Alexandria database"}, "ground_state": {"method": "r²SCAN", "program": "dft", "energy_above_hull_meV_per_atom": 0, "magnetic_order": "none"}, "notes_on_the_results": {"notes": ["The free electrons' plasma energy is 6.23 eV (6.2 across c and 6.3 along c). The mean ε₁ first rises through zero at 1.56 eV, but with an ε₂ of 22 that is too damped to count as a plasmon. The lowest zero that is sharp, or has little loss, is the plasmon at 23.35 eV.", "Up to 8 eV, the mean ε₂ of the transitions between bands has a local peak of 23 at 1.0 eV. It is already over 1 at 0.3 eV, the lowest energy that is looked at, so no onset is given. A clear window, in which it stays under 1 just above the plasmon, is looked for only where the plasmon lies under 5 eV.", "The absorption of a small sphere of it in water has no strong, clear peak between 0.5 and 5 eV, but rises to 47 μm² per μm³ by 5 eV. The sphere's plasmon needs ε₁ near −3.5 and a small ε₂.", "From 5.07 eV to 6.91 eV, ε₁ is negative for one polarisation and positive for another, and that is the widest of several such stretches. But to count as hyperbolic it has to be larger in size than ε₂ in both, and no such range is 0.05 eV wide. Within that stretch it comes nearest at 5.44 eV, where ε is 1.6 + 7.4i across c and −2.2 + 11i along c."]}, "run_times": {"this_property": ["r²SCAN single point with independent-particle optics (9 atoms, 832 k-points, 44 empty bands, k·p interpolation between the k-points): 6.2 min on 4 vCPUs (Intel Xeon)."]}}